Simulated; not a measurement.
{"formula": "Mo4SiB", "space_group": "P4/mcc", "property": "electric field gradients and quadrupole couplings", "method": {"name": "r²SCAN", "program": "dft", "known_error": "In our tests on 74 crystals, 83 quadrupole couplings of various elements lay typically 10% from the measured ones, and within 25% four times in five, though small ones can be far off."}, "notes": ["The gradients are for atoms at rest. Vzz is the tensor's principal value of largest size. A coupling is the size of eQVzz/h, for the isotope's tabulated quadrupole moment Q (Stone, IAEA, INDC(NDS)-0833, 2021)."], "caution": "Some of these results are doubtful; see the notes after them.", "structure": {"cell": {"a": 5.727, "c": 4.85}, "sites": [["Mo", "8m", 0.1781, 0.3479, 0], ["Si", "2a", 0, 0, 0.25], ["B", "2c", 0.5, 0.5, 0.25]], "relaxed_in": "r²SCAN", "starting_structure": "a calculated one from the Alexandria database"}, "values": {"sites": {"Mo": {"Vzz_1e21_V_per_m2": 3.47, "asymmetry": 0.38, "isotope": "95Mo", "quadrupole_coupling_size_MHz": 1.84, "highest_NQR_line_MHz": 0.539}, "Si": {"Vzz_1e21_V_per_m2": 3.31, "asymmetry": 0.0}, "B": {"Vzz_1e21_V_per_m2": 1.15, "asymmetry": 0.0, "Vzz_axis": "along c (towards a neighbouring B)", "isotope": "11B", "quadrupole_coupling_size_MHz": 1.13, "highest_NQR_line_MHz": 0.565}}}, "ground_state": {"method": "r²SCAN", "program": "dft", "energy_above_hull_meV_per_atom": 92, "magnetic_order": "none"}, "notes_on_the_results": {"notes": ["By Löwdin's projections, B's p orbital along the axis of Vzz holds 0.73 electrons, and the two across it 0.95 each on average. These counts move charge from anions to cations, so they compare only between sites with like neighbours, and to about 0.03 electron. In our tests such counts followed large changes of a gradient, but not always those of about 10%.", "At Mo and Si, a coarser mesh of k-points may change the gradient by up to a quarter, or by 0.04 × 10²¹ V/m² where it is small."]}, "run_times": {"this_property": ["r²SCAN single point with electric field gradients (12 atoms, 1,152 k-points): 6 s on 16 vCPUs (AMD EPYC).", "r²SCAN single point with electric field gradients (12 atoms, 504 k-points): 12 s on 4 vCPUs (AMD EPYC).", "r²SCAN single point (12 atoms, 504 k-points): 18 s on 4 vCPUs (AMD EPYC).", "Together these used 3.6 vCPU-minutes."]}}